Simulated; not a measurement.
{"formula": "ScZrGa", "space_group": "P6_3/mmc", "property": "plasma frequency and Fermi velocity", "method": {"name": "r²SCAN", "program": "The DFT code and BoltzTraP2 26.3.1", "known_error": "In our tests on 28 metals, its plasma frequencies missed the measured ones by 13% in the median and were mostly too high, most of all in the magnets Fe and FeSn, at 1.7 and 2.6 times the measured."}, "notes": ["BoltzTraP2 interpolated the bands from 960 irreducible k-points. The sums over the Fermi surface are at 300 K, without spin–orbit coupling, averaged over magnetic domains. The plasma frequency is Drude's, unscreened. All electrons are taken to have one mean free path λ, which isn't calculated. Correlations that make electrons heavier are left out.", "These are the figures of the magnetic order that is given, and can change much with that order.", "The remaining notes are on the crystal's structure and ground state.", "r²SCAN can give a metal moments that are too large, or that the real one lacks, and can choose the wrong order."], "caution": "The crystal's structure or ground state is in some doubt; see the notes after the results.", "structure": {"cell": {"a": 4.812, "c": 6.05}, "sites": [["Sc", "2c", "1/3", "2/3", 0.25], ["Zr", "2a", 0, 0, 0], ["Ga", "2d", "1/3", "2/3", 0.75]], "relaxed_in": "r²SCAN", "starting_structure": "a calculated one from the Alexandria database"}, "values": {"plasma_frequency_eV": 1.79, "rms_fermi_velocity_1e5_m_per_s": 2.32, "resistivity_times_mean_free_path_1e-16_ohm_m2": 37.8, "lowest_plasma_frequency_eV": 1.7, "highest_plasma_frequency_eV": 1.97, "resistivity_times_mean_free_path_along_best_axis_1e-16_ohm_m2": 34.0, "resistivity_times_mean_free_path_along_worst_axis_1e-16_ohm_m2": 40.1}, "ground_state": {"method": "r²SCAN", "program": "dft", "energy_above_hull_meV_per_atom": 38, "magnetic_order": "antiferromagnetic"}, "notes_on_the_results": {"notes": ["The plasma frequency is 1.70 eV in the ab plane and 1.97 along c, with a root mean square of 1.79. On their own k-mesh, these sums have 0.46 states per eV and atom at the Fermi level.", "The resistivity times λ is 40.1 × 10⁻¹⁶ Ω m² in the ab plane and 34.0 along c, with a harmonic mean of 37.8.", "The remaining notes are on the crystal's structure and ground state.", "In its magnetic order, a distortion strains the crystal by up to 0.8%, which is averaged out in the structure that is given."]}, "run_times": {"this_property": ["r²SCAN single point with band energies, 8 runs (12 atoms, 400 k-points, spin-polarised): from 27 s (bands at 69 k-points) to 63 s (bands at 480 k-points) on 16 vCPUs (AMD EPYC), summing to 5.6 min.", "BoltzTraP2, band interpolation and Boltzmann transport, 4 runs (12 atoms, 16 bands): from 4 s (156 irreducible k-points) to 8 s (960 irreducible k-points) on 4 vCPUs (Intel Xeon), summing to 21 s.", "Together these used 92 vCPU-minutes."]}}